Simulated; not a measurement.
{"formula": "Ta2VFe", "space_group": "P4/mmm", "property": "magnetic moments under pressure", "method": {"name": "r²SCAN, from cells of slightly less and more volume with the shape and atoms relaxed, at 0 K", "program": "dft", "known_error": "In our tests of r²SCAN on three strongly magnetic metals, the net moment's fall with pressure was within 12% of the measured one in two of them, but three times too small in YFe₂, and in 29 crystals whose d ln m/d ln V was 1 or more, another meta-GGA found no magnetic order in half, and typically differed by a factor of two in the rest."}, "notes": ["The values leave out spin–orbit coupling.", "The remaining notes are on the crystal's structure and ground state.", "r²SCAN puts the magnetic metals Cr, Fe and Co too low in energy beside many of their compounds, so one that has been made can seem unstable, most of all where that element is among its competing phases.", "r²SCAN can give a metal moments that are too large, or that the real one lacks, and can choose the wrong order."], "caution": "Some of these results are doubtful; see the notes after them.", "values": {"log_moment_slope_with_log_volume": 5.87, "hydrostatic_bulk_modulus_GPa": 182}, "structure": {"cell": {"a": 3.088, "c": 6.281}, "sites": [["Ta", "2g", 0, 0, 0.2569], ["V", "1c", 0.5, 0.5, 0], ["Fe", "1d", 0.5, 0.5, 0.5]], "relaxed_in": "r²SCAN", "starting_structure": "a calculated one from the Alexandria database"}, "ground_state": {"method": "r²SCAN", "program": "dft", "energy_above_hull_meV_per_atom": 57, "magnetic_order": "ferrimagnetic"}, "notes_on_the_results": {"notes": ["With 2% less and more volume (steps of 0.02 in ln V), and the shape and atoms relaxed, in the same magnetic order, the pressure changes by +3.85 and −3.43 GPa, which is a bulk modulus of 182 GPa. Each 1% of volume changes a by 0.27% and c by 0.47%.", "The integral of the spin density's size, which is 0.73 μB per atom, changes by −11.35% when squeezed and by +12.13% when stretched, so d ln m/d ln V is 5.87. The net moment changes by +0.146 and −0.172 μB per formula unit.", "Its elastic constants didn't settle whether the structure is mechanically stable, and these results are for it with its symmetry kept."]}, "run_times": {"this_property": ["r²SCAN relaxation in a fixed cell, 7 runs (4 atoms, 3,388 k-points, spin-polarised): from 19 s (2 steps) to 34 s (3 steps) on 16 vCPUs (Intel Xeon), summing to 3.2 min."]}}